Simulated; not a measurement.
{"formula": "Hf4InGaP2", "space_group": "P-6m2", "property": "relaxed structure and formation energy", "method": {"name": "r²SCAN", "program": "dft", "known_error": "On compounds other than oxides and halides in our tests, it missed measured formation enthalpies by 0.06 eV per atom and volumes by 1.6% on average. Its competing phases and elements may have used any of our builds. Put on one zero, their energies agreed within 0.13 meV per atom in nine of ten, but about one magnetic run in fifty ended in another state."}, "notes": ["A learned potential took the relaxation's first steps, and DFT finished it. No distortion of lower symmetry was looked for, except any that an order of spins or orbitals brings, so the crystal may be unstable against one.", "The values with spin–orbit coupling rest on a further run, with no atom moved. All the others leave it out.", "The hull is built from a list of measured and predicted phases of these elements, in the same method. Most of those were relaxed by a learned potential and then loosely by DFT, which in a few left the potential's cell as it was.", "In our tests the cohesive energies of 22 transition metals missed by 0.4 eV per atom on average, and a compound carries its elements' errors in proportion.", "The states at the Fermi level are averaged over about 0.1 eV.", "A label such as Hf1 counts that element's sites, in the structure's order.", "Our list of phases has no other structure of this formula, so none was compared."], "structure": {"cell": {"a": 3.549, "c": 14.499}, "sites": [["Hf", "2g", 0, 0, 0.3626], ["Hf", "2h", "1/3", "2/3", 0.1589], ["In", "1a", 0, 0, 0], ["Ga", "1d", "1/3", "2/3", 0.5], ["P", "2i", "2/3", "1/3", 0.2602]], "relaxed_in": "r²SCAN", "before_relaxation": {"source": "a calculated one from the Open Quantum Materials Database", "space_group": "P-6m2", "cell": {"a": 3.547, "c": 14.645}, "sites": [["Hf", "2g", 0, 0, 0.3607], ["Hf", "2h", "1/3", "2/3", 0.1586], ["In", "1a", 0, 0, 0], ["Ga", "1d", "1/3", "2/3", 0.5], ["P", "2i", "2/3", "1/3", 0.259]]}}, "values": {"formation_energy_eV_per_atom": -0.885, "energy_above_hull_meV_per_atom": 70, "cohesive_energy_eV_per_atom": 5.57, "band_gap_eV": 0.0, "states_at_fermi_level_per_eV_per_atom": 0.33, "unenhanced_sommerfeld_coefficient_mJ_per_K2_per_mol_of_atoms": 0.78, "density_g_per_cm3": 10.09, "volume_Å3_per_atom": 19.76, "magnetic_order": "none", "formation_energy_with_spin_orbit_eV_per_atom": -0.887, "band_gap_with_spin_orbit_eV": 0.0, "states_at_fermi_level_with_spin_orbit_per_eV_per_atom": 0.34, "dimensions_of_bonding": 3, "is_polar": false, "nearest_neighbours_Å": {"Hf–P": 2.52, "Hf–Ga": 2.86, "Hf–In": 3.08}, "neighbours": {"Hf1": "3 P at 2.53 Å, 3 Ga at 2.86 Å and 9 Hf (6 at 3.55 and 3 at 3.59 Å)", "Hf2": "3 P at 2.52 Å, 3 In at 3.08 Å and 9 Hf (6 at 3.55 and 3 at 3.59 Å)", "In": "6 Hf at 3.08 Å and 6 In at 3.55 Å [distorted anticuboctahedron]", "Ga": "6 Hf at 2.86 Å [trigonal prism]", "P": "6 Hf (3 at 2.52 and 3 at 2.53 Å) [PHf₆ octahedron]"}, "shortest_distances_of_other_pairs_Å": {"Ga–Ga": 3.55}, "lowest_mixture_of_other_formulas": [{"formula": "Hf3P2", "space_group": "Pnma", "share_of_atoms": 0.375, "formation_energy_eV_per_atom": -1.26, "structure_is_from": "the Materials Project"}, {"formula": "HfGa", "space_group": "I4_1/amd", "share_of_atoms": 0.25, "formation_energy_eV_per_atom": -0.604, "structure_is_by_analogy": true}, {"formula": "HfP", "space_group": "P6_3/mmc", "share_of_atoms": 0.2, "formation_energy_eV_per_atom": -1.437, "structure_is_from": "the Materials Project"}, {"formula": "Hf2In5", "space_group": "P4/mbm", "share_of_atoms": 0.175, "formation_energy_eV_per_atom": -0.251, "structure_is_from": "the Materials Project"}], "energy_above_that_mixture_meV_per_atom": 70}, "notes_on_the_results": {"notes": ["Through its 3 P, each Hf shares edges with 3 Hf, and corners with 9 Hf (Hf–P–Hf 89 to 180°). That count leaves out In and Ga.", "The formation energy is relative to hcp Hf, tetragonal In, α-Ga and black P (measured enthalpies usually start from red P or else from white P, which lies higher).", "The HfGa in the mixture lies 29 meV per atom below a measured form, which is in space group Pbcm (COD 1522450).", "No lower state came from starting with parallel spins."]}, "run_times": {"relaxation_and_ground_state": ["The learned potential PET-MAD, first guess at the structure, which DFT may not use (8 atoms): 12 s on 4 vCPUs (AMD EPYC).", "r²SCAN single point, 5 runs (8 atoms): from 12 s (300 k-points, light settings) to 25 s (784 k-points) on 4 vCPUs (AMD EPYC), summing to 91 s.", "r²SCAN relaxation (8 atoms, 363 k-points, 5 steps): 23 s on 4 vCPUs (AMD EPYC).", "r²SCAN single point with band energies (8 atoms, 363 k-points, bands at 144 k-points): 36 s on 4 vCPUs (AMD EPYC).", "r²SCAN single point with density of states (8 atoms, 128 k-points, 1,024-point k-mesh for the density of states): 20 s on 4 vCPUs (AMD EPYC).", "r²SCAN+SOC single point with density of states (8 atoms, 128 k-points, 1,024-point k-mesh for the density of states): 28 s on 16 vCPUs (AMD EPYC).", "Together these used 20 vCPU-minutes."]}}